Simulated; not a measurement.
{"formula": "Tl2ZnSnTe4", "space_group": "I-42m", "property": "band gap under pressure", "method": {"name": "r²SCAN+rVV10, from cells of slightly less and more volume with the shape and atoms relaxed, at 0 K", "program": "dft", "known_error": "In our tests of r²SCAN on nine mostly stiff crystals without moments, the gap's dE/d ln V was on average 1.0 eV from the measured one and its dE/dP 7 meV per GPa, though a soft crystal's error per GPa can be many times that."}, "notes": ["The slopes leave out spin–orbit coupling, which can change them.", "The remaining notes are on the crystal's structure and ground state.", "Without spin–orbit coupling, a narrow gap in r²SCAN+rVV10 of a compound of Sb, Te, Hg or Tl can be too wide as well as too narrow."], "structure": {"cell": {"a": 8.506, "c": 6.977}, "sites": [["Tl", "4c", 0, 0.5, 0], ["Zn", "2a", 0, 0, 0], ["Sn", "2b", 0, 0, 0.5], ["Te", "8i", 0.1751, 0.1751, 0.2411]], "relaxed_in": "r²SCAN+rVV10", "starting_structure": "a calculated one, made by putting other elements into a structure from the Materials Project or the Crystallography Open Database and relaxing it with the learned potential PET-OMat"}, "values": {"gap_slope_with_pressure_meV_per_GPa": -179, "gap_slope_with_log_volume_eV": 4.97, "least_direct_gap_slope_with_log_volume_eV": 3.77, "hydrostatic_bulk_modulus_GPa": 27.7}, "ground_state": {"method": "r²SCAN+rVV10", "program": "dft", "energy_above_hull_meV_per_atom": 0, "band_gap_eV": 0.53, "band_gap_with_spin_orbit_eV": 0.47, "magnetic_order": "none"}, "notes_on_the_results": {"notes": ["With 2% less and more volume (steps of 0.02 in ln V), and the shape and atoms relaxed, the pressure changes by +0.58 and −0.53 GPa, which is a bulk modulus of 27.7 GPa. Each 1% of volume changes a by 0.39% and c by 0.22%.", "The r²SCAN+rVV10 gap changes by −101 meV when squeezed and by +97 meV when stretched, so dE/d ln V is 4.97 eV and dE/dP is −179.5 meV per GPa.", "The least direct gap changes by −77 meV when squeezed and by +74 meV when stretched, so its dE/d ln V is 3.77 eV and its dE/dP is −136.1 meV per GPa."]}, "run_times": {"this_property": ["r²SCAN+rVV10 relaxation in a fixed cell, 5 runs (8 atoms, 144 k-points): from 8 s (1 step) to 52 s (4 steps) on 16 vCPUs (Intel Xeon), summing to 1.7 min.", "r²SCAN+rVV10 single point with band energies, 3 runs (8 atoms, 5×5×5 k-mesh): from 15 s (bands at 16 k-points) to 23 s (bands at 41 k-points) on 4 vCPUs (Intel Xeon), summing to 59 s.", "Together these used 31 vCPU-minutes."]}}